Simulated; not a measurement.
{"formula": "PbTiO3", "space_group": "C2/m", "property": "Bader charges", "method": {"name": "r²SCAN+rVV10, with Bader's analysis of the density", "program": "our DFT code", "known_error": "In our tests on over 100 crystals, our DFT code's and VASP's mean charges of an element differed by 0.01 e in the median, and by about 0.3 e at most, in perchlorates, where our DFT code's match a calculation with all the electrons."}, "notes": ["Sites are numbered by element in the order of the structure's list, and are given only where an element's atoms differ by 0.05 e or more.", "A Bader charge is not an oxidation state: in a salt it's usually smaller, and in an alloy it also counts how the atoms share the space.", "Our own script averages the atoms' charges, and gives any maximum of the density on a bond between two like atoms of a non-metal or metalloid to those atoms.", "The values leave out spin–orbit coupling.", "The remaining notes are on the crystal's structure and ground state.", "The gap in r²SCAN+rVV10 is typically 20 to 30% too narrow, by our tests.", "With spin–orbit coupling a gap in r²SCAN+rVV10 is usually too narrow, so it needn't be nearer the real one than the gap without."], "caution": "The crystal's structure or ground state is in some doubt; see the notes after the results.", "values": {"mean_charges_e": {"Pb": 1.42, "Ti": 2.25, "O": -1.22}, "charges_of_unlike_sites_e": {"O1": -1.28, "O2": -1.19, "O3": -1.2}, "mean_basin_volumes_Å3": {"Pb": 23.3, "Ti": 7.8, "O": 15.2}}, "structure": {"cell": {"a": 13.929, "b": 3.514, "c": 6.817, "beta": 113.31}, "sites": [["Pb", "4i", 0.1072, 0, 0.308], ["Ti", "4i", 0.3415, 0, 0.1669], ["O", "4i", 0.1814, 0, 0.9575], ["O", "4i", 0.3224, 0, 0.4108], ["O", "4i", 0.4804, 0, 0.2355]], "relaxed_in": "r²SCAN+rVV10", "starting_structure": "a calculated one from the Alexandria database"}, "ground_state": {"method": "r²SCAN+rVV10", "program": "our DFT code", "energy_above_hull_meV_per_atom": 127, "magnetic_order": "none"}, "notes_on_the_results": {"notes": ["The remaining notes are on the crystal's structure and ground state.", "The crystal lies 127 meV per atom above another structure of this formula, a measured one (COD 2107521) in space group P4mm."]}, "run_times": {"this_property": ["Our DFT code, r²SCAN+rVV10 single point with Bader charges (10 atoms, 288 k-points): 5 s on 16 vCPUs (AMD EPYC)."]}}